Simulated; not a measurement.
{"formula": "Ag6(TeO6)(O2)", "space_group": "R-3", "property": "a calculation that gave no result", "of": {"calculation": "spin-polarised G₀W₀", "settings": {"start": "HSE06"}}, "method": {"name": "spin-polarised G₀W₀, for the crystal as relaxed in r²SCAN", "program": "VASP 6.6.1"}, "notes": ["The remaining notes are on the crystal's structure and ground state.", "Where the moments lie on non-metals, the gap in r²SCAN can be far narrower than a hybrid functional's.", "r²SCAN can choose the wrong magnetic order, or give one to a crystal that really has none."], "caution": "The crystal's structure or ground state is in some doubt; see the notes after the results.", "structure": {"cell": {"a": 8.895, "c": 9.121}, "sites": [["Ag", "18f", 0.0387, 0.2549, 0.6941], ["Te", "3a", 0, 0, 0], ["O", "6c", 0, 0, 0.4272], ["O", "18f", 0.0913, 0.2087, 0.1211]], "relaxed_in": "r²SCAN", "starting_structure": "a calculated one from the Alexandria database"}, "ground_state": {"method": "r²SCAN", "program": "our DFT code", "energy_above_hull_meV_per_atom": 42, "magnetic_order": "antiferromagnetic"}, "notes_on_the_results": {"notes": ["In so large a cell the basis's effect is found with parallel spins, and with those r²SCAN+U left no gap.", "The remaining notes are on the crystal's structure and ground state.", "The ground state's band edges weren't searched for again with spin–orbit coupling, so its gap with that may be too wide."]}, "run_times": {"this_calculation": ["VASP, ground state for G₀W₀, unfinished (15 atoms, 4 k-points): 53 s on 16 vCPUs (AMD EPYC)."]}}